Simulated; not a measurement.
{"formula": "Ni5Zn2Al", "space_group": "I4/mmm", "property": "surface energy and work function", "of": {"face": "(1 0 1)", "terminations": ["Ni, with Ni at 0.44 Å and Ni at 0.89 Å beneath it as cut", "Zn, with Ni at 0.46 Å and Al at 0.90 Å beneath it as cut"]}, "method": {"name": "r²SCAN on a slab", "program": "dft", "known_error": "In our r²SCAN tests, work functions were 0.2 eV too low on average and up to 0.7 (37 faces of 16 crystals), and five elements' mean surface energies within 21% of measurement; compounds' are untested."}, "notes": ["The slab has no spin, so any moment that Ni would take up at the face is left out.", "The surface stress is rough: in our test on one face of a metal, it went from 0.8 to 1.9 N/m with the mesh and the thickness.", "The cut breaks 23.9 Ni–Ni (2.46 to 2.64 Å), 23.9 Ni–Zn (2.47 to 2.49 Å), 15.9 Ni–Al (2.46 to 2.64 Å) and 8.0 Zn–Zn (2.64 Å) bonds per nm², for the two new faces together.", "The slab's two sides differ, so its energy and stress are their means, and any pair of numbers is in the order of the terminations.", "The slab is bare and stoichiometric. A learned potential (PET-OMat) chose its cut and starting positions, from which r²SCAN relaxed it, with its middle held. A reconstruction may have been missed, and no other thickness was tried."], "values": {"mean_surface_energy_J_per_m2": 2.28, "work_function_eV": [4.73, 4.43], "mean_tensile_surface_stress_averaged_over_directions_N_per_m": 1.5, "outer_atoms_move_out_from_slab_middle_A": [{"Ni": -0.22}, {"Zn": -0.01}]}, "structure": {"cell": {"a": 3.738, "c": 12.897}, "sites": [["Ni", "2a", 0, 0, 0], ["Ni", "8g", 0, 0.5, 0.1234], ["Zn", "4e", 0, 0, 0.2491], ["Al", "2b", 0, 0, 0.5]], "relaxed_in": "r²SCAN", "starting_structure": "a calculated one from the Alexandria database", "slab": {"atoms": 24, "thickness_A": 10.8, "surface_cell": {"a": 3.74, "b": 6.97, "gamma": 105.6}}}, "ground_state": {"method": "r²SCAN", "program": "dft", "energy_above_hull_meV_per_atom": 30, "magnetic_order": "none"}, "notes_on_the_results": {"notes": ["Another cut of this face gives 2.27 J/m², as the mean of its two sides.", "Another cut of this face gives 2.31 J/m²."]}, "run_times": {"this_property": ["The learned potential PET-OMat, first guess at the structure, which DFT may not use (8 atoms): 11 s on 4 vCPUs (AMD EPYC).", "The learned potential PET-OMat, screening and relaxations of candidate slabs, 3 runs (at most 112 atoms): from 29 s (1 face) to 2.0 min (14 faces) on 16 vCPUs (Intel Xeon), summing to 3.1 min.", "r²SCAN relaxation in a fixed cell, 6 runs (cell with vacuum): from 12 s (16 atoms, 100 k-points, 4 steps) to 2.4 min (48 atoms, 30 k-points, 4 steps) on 16 vCPUs, summing to 7.0 min.", "r²SCAN single point, 8 runs: from 22 s (16 atoms, 11×11×11 k-mesh) to 2.9 min (24 atoms, 120 k-points, cell with vacuum) on 16 vCPUs, summing to 11 min.", "r²SCAN single point, 3 runs: from 51 s (16 atoms, 225 k-points, cell with vacuum) to 1.9 min (8 atoms, 2,280 k-points) on 4 vCPUs (Intel Xeon), summing to 3.8 min.", "Together these used 5.9 vCPU-hours.", "These runs were for 6 cuts of its faces together."]}}